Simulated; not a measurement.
{"formula": "Hf3Ni4As4", "space_group": "I-42m", "property": "band gap under pressure", "method": {"name": "r²SCAN, from cells of slightly less and more volume with the shape and atoms relaxed, at 0 K", "program": "dft", "known_error": "In our tests of r²SCAN on nine mostly stiff crystals without moments, the gap's dE/d ln V was on average 1.0 eV from the measured one and its dE/dP 7 meV per GPa, though a soft crystal's error per GPa can be many times that."}, "notes": ["The slopes leave out spin–orbit coupling, which can change them."], "caution": "Some of these results are doubtful; see the notes after them.", "values": {"gap_slope_with_pressure_meV_per_GPa": -4.1, "gap_slope_with_log_volume_eV": 0.55, "least_direct_gap_slope_with_log_volume_eV": 0.66, "hydrostatic_bulk_modulus_GPa": 135}, "structure": {"cell": {"a": 5.755, "c": 11.381}, "sites": [["Hf", "2a", 0, 0, 0], ["Hf", "4d", 0, 0.5, 0.25], ["Ni", "8i", 0.2494, 0.2494, 0.375], ["As", "4c", 0, 0.5, 0], ["As", "4e", 0, 0, 0.2559]], "relaxed_in": "r²SCAN", "starting_structure": "a calculated one from the Open Quantum Materials Database"}, "ground_state": {"method": "r²SCAN", "program": "dft", "energy_above_hull_meV_per_atom": 31, "band_gap_eV": 0.61, "band_gap_with_spin_orbit_eV": 0.6, "magnetic_order": "none"}, "notes_on_the_results": {"notes": ["With 2% less and more volume (steps of 0.02 in ln V), and the shape and atoms relaxed, the pressure changes by +2.81 and −2.57 GPa, which is a bulk modulus of 135 GPa. Each 1% of volume changes a by 0.33% and c by 0.33%.", "The r²SCAN gap changes by −14 meV when squeezed and by +8 meV when stretched, so dE/d ln V is 0.55 eV and dE/dP is −4.1 meV per GPa. The two sides differ, so that slope is rough.", "The least direct gap changes by −16 meV when squeezed and by +11 meV when stretched, so its dE/d ln V is 0.66 eV and its dE/dP is −4.9 meV per GPa.", "A slope of under 1 eV in the volume is within the method's error, so even its sign is unsure.", "The remaining notes are on the crystal's structure and ground state.", "Another structure of this formula, one from OQMD in space group Pm, lies 25 meV per atom below the crystal.", "At its size, the gap in r²SCAN is typically 20 to 40% too narrow, by our tests, and can be under half the real one."]}, "run_times": {"this_property": ["r²SCAN relaxation in a fixed cell, 5 runs (11 atoms, 200 k-points): from 7 s (1 step) to 51 s (4 steps) on 16 vCPUs, summing to 98 s.", "r²SCAN single point with band energies, 3 runs (11 atoms, 147 k-points, bands at 38 k-points): 24 to 26 s each on 4 vCPUs (Intel Xeon), summing to 76 s.", "Together these used 31 vCPU-minutes."]}}